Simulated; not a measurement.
{"formula": "BaSn(AsO4)2", "space_group": "P-3", "property": "dielectric response", "method": {"name": "r²SCAN perturbation theory, at 0 K", "program": "dft", "known_error": "In our tests against measurements, in r²SCAN, electronic permittivities of main-group and closed-shell compounds were typically 4% too high (65 crystals), and static ones under 20 were 4% off (85, mostly measured at room temperature)."}, "notes": ["The indices and the reflectance, at normal incidence, hold well below the gap and above the vibrations, and the polarisability is by Clausius and Mossotti's relation. A single permittivity is a mean over directions, and the single index and the reflectance follow from the mean electronic permittivity. The principal indices are listed lowest first, and the birefringence is their spread.", "Tensors have x along a and y in the plane of a and b, and a Born tensor is that of the atom at its site's listed position, with a row for each direction of the field. An element's sites are numbered in the structure's order.", "The listed frequencies are harmonic, at Γ and transverse, with each degenerate set given once. Stability away from Γ wasn't calculated.", "The values leave out spin–orbit coupling.", "The remaining notes are on the crystal's structure and ground state.", "The gap in r²SCAN is typically 20 to 30% too narrow, by our tests."], "caution": "The crystal's structure or ground state is in some doubt; see the notes after the results.", "values": {"static_permittivity": 11.5, "electronic_permittivity": 3.15, "ionic_permittivity": 8.34, "refractive_index": 1.77, "principal_refractive_indices": [1.771, 1.775, 1.775], "birefringence": 0.005, "reflectance_below_the_gap": 0.078, "electronic_polarisability_Å3_per_formula_unit": 17.6, "static_permittivity_tensor": [[11.8, 0, 0], [0, 11.8, 0], [0, 0, 10.8]], "electronic_permittivity_tensor": [[3.15, 0, 0], [0, 3.15, 0], [0, 0, 3.13]], "born_charges_e": [{"site": "Ba", "mean": 2.69, "tensor": [[2.68, 0.06, 0], [-0.06, 2.68, 0], [0, 0, 2.73]]}, {"site": "Sn", "mean": 4.34, "tensor": [[4.38, 0.83, 0], [-0.83, 4.38, 0], [0, 0, 4.25]]}, {"site": "As", "mean": 3.5, "tensor": [[3.6, -0.57, 0], [0.57, 3.6, 0], [0, 0, 3.3]]}, {"site": "O1", "mean": -1.62, "tensor": [[-1.46, 0.05, 0], [-0.05, -1.46, 0], [0, 0, -1.95]]}, {"site": "O2", "mean": -1.8, "tensor": [[-1.2, -0.09, 0.05], [-0.15, -2.58, 0.66], [0.08, 0.61, -1.62]]}], "infrared_active_frequencies_cm-1": [66, 91, 120, 220, 222, 315, 318, 417, 473, 830, 853, 886], "permittivity_that_each_adds": [2.91, 1.91, 0.59, 1.17, 0.14, 0.4, 0.12, 0.23, 0.32, 0.38, 0.17, 0.0], "other_optical_frequencies_cm-1": [103, 158, 209, 332, 339, 414, 464, 798, 885, 920], "highest_polar_longitudinal_frequency_cm-1": 925}, "structure": {"cell": {"a": 5.073, "c": 7.927}, "sites": [["Ba", "1a", 0, 0, 0], ["Sn", "1b", 0, 0, 0.5], ["As", "2d", "1/3", "2/3", 0.274], ["O", "2d", "1/3", "2/3", 0.0647], ["O", "6g", 0.0359, 0.3307, 0.3392]], "relaxed_in": "r²SCAN", "starting_structure": "a calculated one from the Alexandria database"}, "ground_state": {"method": "r²SCAN", "program": "dft", "energy_above_hull_meV_per_atom": 14, "magnetic_order": "none"}, "notes_on_the_results": {"notes": ["Of the 8.34 that the ions add to the mean permittivity, 2.91 comes from the vibration at 66 cm⁻¹ (kinetic energy 72% Ba, 10% Sn and 10% O), 1.91 from that at 91 cm⁻¹ (70% Ba, 17% O and 11% As) and 1.17 from that at 220 cm⁻¹ (47% Sn, 42% O and 10% As). The polar vibrations' mean frequency, weighted by what each adds and taken over inverse squares, is 92 cm⁻¹.", "The lowest optical vibration's kinetic energy is 72% Ba, 10% Sn and 10% O, and the highest one's 83% O and 17% As.", "The structure's symmetry forbids piezoelectricity.", "The remaining notes are on the crystal's structure and ground state.", "The crystal lies 14 meV per atom above another structure of this formula, one from OQMD in space group C2/m."]}, "run_times": {"this_property": ["r²SCAN DFPT Γ-point phonons, permittivity and Born charges with their ground state (12 atoms, 75 k-points, further k-points of its own for the field's response): 24 s on 16 vCPUs (Intel Xeon)."]}}